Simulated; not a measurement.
{"formula": "BaNp2F11", "space_group": "Ima2", "property": "relaxed structure and formation energy", "method": {"name": "r²SCAN+U (U = 1 eV on Np)", "program": "dft", "known_error": "On 18 oxides and halides of Np and Pu in our tests, each left out of the fit of its elements' energies, it missed measured formation enthalpies by 0.04 eV per atom on average, but, partly against estimated enthalpies, it put some halides 0.05 to 0.27 too low."}, "notes": ["A learned potential took the relaxation's first steps, and DFT finished it. No distortion of lower symmetry was looked for, except any that an order of spins or orbitals brings, so the crystal may be unstable against one.", "The values with spin–orbit coupling rest on a further run, with no atom moved and the spins started along c. All the others leave it out.", "The hull is built from a list of measured and predicted phases of these elements, in the same method. Most of those were relaxed by a learned potential and then loosely by DFT, which in a few left the potential's cell as it was.", "The energies of the metals with a U, and of O₂, F₂ and Cl₂, each have a shift that is fitted to measured formation enthalpies.", "In our tests on halides, partly against estimated enthalpies, the method favoured trivalent Np too much, by up to 0.25 eV per atom, which bears on the energy above the hull.", "A label such as Np1 counts that element's sites, in the structure's order.", "The formation energy is relative to bcc Ba, Np's fitted energy and F₂'s fitted energy.", "The moments on neptunium are the spins alone, without the orbital moment, which opposes the spin and is usually as large or larger. The real moments on neptunium, and their order, may be quite different, or they may vanish.", "Neptunium has no stable isotope, so this crystal is radioactive.", "Its two gaps alone don't show whether spin–orbit coupling has inverted the bands.", "The formation energy isn't corrected for spin–orbit coupling.", "In our tests on NpO₂ and PuO₂, the gap in r²SCAN+U was 0.9 to 1.4 eV too narrow (against the measured gaps in McCleskey et al., J. Appl. Phys. 113, 013515, 2013).", "With spin–orbit coupling a gap in r²SCAN+U is usually too narrow, unless the bands are inverted, so it needn't be nearer the real one than the gap without.", "r²SCAN+U can choose the wrong magnetic order, or give one to a crystal that really has none.", "With a U, an order of the f orbitals can distort a crystal far more than it really does."], "caution": "Some of these results are doubtful; see the notes after them.", "structure": {"cell": {"a": 12.212, "b": 8.495, "c": 10.698}, "sites": [["Ba", "4a", 0, 0, 0], ["Np", "4b", 0.25, 0.1406, 0.3268], ["Np", "4b", 0.25, 0.6481, 0.1857], ["F", "4b", 0.25, 0.0063, 0.5078], ["F", "4b", 0.25, 0.1407, 0.7299], ["F", "4b", 0.25, 0.6274, 0.7977], ["F", "8c", 0.1185, 0.5876, 0.3117], ["F", "8c", 0.1257, 0.093, 0.2004], ["F", "8c", 0.1264, 0.7288, 0.5807], ["F", "8c", 0.1287, 0.2482, 0.432]], "relaxed_in": "r²SCAN+U (U = 1 eV on Np)", "before_relaxation": {"source": "a calculated one from the Alexandria database", "space_group": "Ibam", "cell": {"a": 8.622, "b": 10.687, "c": 12.235}, "sites": [["Ba", "4a", 0, 0, 0.25], ["Np", "8j", 0.1465, 0.322, 0], ["F", "4d", 0.5, 0, 0], ["F", "8j", 0.1408, 0.7168, 0], ["F", "16k", 0.0872, 0.1972, 0.1278], ["F", "16k", 0.2414, 0.0716, 0.3778]]}}, "values": {"formation_energy_eV_per_atom": -3.821, "energy_above_hull_meV_per_atom": 11, "band_gap_eV": 0.39, "gap_is_direct": true, "least_direct_gap_eV": 0.39, "density_g_per_cm3": 4.91, "volume_Å3_per_atom": 19.82, "magnetic_order": "ferromagnetic", "kind_of_order_is_decided_in_this_method": false, "net_moment_μB_per_formula_unit": 5.0, "band_gap_with_spin_orbit_eV": 0.25, "dimensions_of_bonding": 3, "is_polar": true, "nearest_neighbours_Å": {"Np–F": 2.07, "Ba–F": 2.59}, "neighbours": {"Ba": "8 F (2 at 2.59, 2 at 2.63 and 4 at 2.75 Å) [BaF₈ square antiprism]", "Np1": "7 F at 2.07 to 2.30 Å", "Np2": "7 F at 2.15 to 2.50 Å", "F1 and F3": "2 Np at 2.25 to 2.31 Å (156 to 176° apart)", "F2": "2 Np at 2.13 and 2.50 Å (162° apart)", "F4, F5, F6 and F7": "1 Np at 2.07 to 2.16 Å and 1 Ba at 2.59 to 2.75 Å"}, "lowest_mixture_of_other_formulas": [{"formula": "NpF4", "space_group": "C2/c", "share_of_atoms": 0.417, "formation_energy_eV_per_atom": -3.96, "structure_is_from": "OQMD"}, {"formula": "Ba3NpF10", "space_group": "Cmcm", "share_of_atoms": 0.333, "formation_energy_eV_per_atom": -4.156, "structure_is_by_analogy": true}, {"formula": "NpF6", "space_group": "Pnma", "share_of_atoms": 0.25, "formation_energy_eV_per_atom": -3.188, "structure_is_from": "the Materials Project"}], "energy_above_that_mixture_meV_per_atom": 11}, "notes_on_the_results": {"notes": ["The crystal's relaxation began in space group Ibam with 28 atoms in the primitive cell, and didn't keep that symmetry.", "Through its 8 F, Ba shares corners with 8 Np. Through its 7 F, each Np shares corners with 4 Ba and 3 Np.", "Another structure of this formula, one from Alexandria in space group Ibam, lies 26 meV per atom above the crystal.", "The magnetic order is undecided, since the lowest states are too close to rank with confidence.", "Occupations of the f shells' natural orbitals, out of 1 for each spin, with U = 1 eV on Np: Np2, majority 0.99 × 2, 0.98, 0.12, 0.11, 0.07, 0.01 and minority 0.10, 0.09, 0.06, 0.04, 0.03 × 2, 0.01; Np1, majority 0.99 × 2, 0.24, 0.22, 0.12, 0.11, 0.09 and minority 0.16, 0.15, 0.11, 0.08 × 2, 0.05, 0.03. These 5f orbitals are found without spin–orbit coupling, which would mix them, so the real states are combinations of them.", "The electrons with a U may settle in several states, and this is the lowest that a search found in this cell. The orbitals with a U have less symmetry than the starting structure, and the atoms were free to follow.", "The band gap is direct, at the zone-boundary point k = (1, 0, 0). Both edges of the gap belong to the majority spin. The valence bands are as high at a point near k = (0, 0.58, 0), to within 0.01 eV. Here k is in the reciprocal axes of the conventional cell."]}, "run_times": {"relaxation_and_ground_state": ["The learned potential PET-OMat, first guess at the structure, which DFT may not use (28 atoms): 12 s on 4 vCPUs (AMD EPYC).", "r²SCAN+U single point, 14 runs (28 atoms): from 39 s (16 k-points, spin-polarised, light settings) to 9.6 min (96 k-points, spin-polarised) on 4 vCPUs, summing to 61 min.", "r²SCAN+U single point, 32 runs (spin-polarised): from 33 s (28 atoms, 3×3×3 k-mesh) to 13 min (28 atoms, 45 k-points, light settings) on 16 vCPUs, summing to 73 min.", "r²SCAN+U single point (112 atoms, 24 k-points, spin-polarised): 16 min on 32 vCPUs (Intel Xeon).", "r²SCAN+U search for the lowest filling of the orbitals (28 atoms, 2×2×2 k-mesh, spin-polarised, light settings): 94 s on 16 vCPUs (AMD EPYC).", "r²SCAN+U search for the lowest filling of the orbitals, 2 runs (28 atoms, spin-polarised, light settings): 26 s (2×2×2 k-mesh) and 19 min (8 k-points) on 4 vCPUs.", "r²SCAN+U relaxation, 7 runs (28 atoms, spin-polarised): from 5.7 min (75 k-points, 4 steps) to 1.7 h (75 k-points, 14 steps) on 16 vCPUs, summing to 2.6 h.", "r²SCAN+U relaxation, with its SCF unconverged (28 atoms, 75 k-points, spin-polarised, 11 steps): 25 min on 16 vCPUs (AMD EPYC).", "r²SCAN+U single point with band energies (28 atoms, 96 k-points, bands at 52 k-points, spin-polarised): 18 s on one H100 GPU.", "r²SCAN+U single point with band energies, 2 runs (28 atoms, spin-polarised): 4.7 min (3×3×3 k-mesh, bands at 14 k-points) and 13 min (96 k-points, bands at 11 k-points) on 4 vCPUs (Intel Xeon).", "r²SCAN+U+SOC single point with band energies, 2 runs (28 atoms, 3×3×3 k-mesh): 9.6 min (bands at 14 k-points) and 34 min (with a search for the band edges over many further k-points) on 16 vCPUs (AMD EPYC).", "Together these used 95 vCPU-hours and 18 s of an H100."]}}